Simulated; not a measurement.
{"formula": "KHSi2O5", "space_group": "Pnma", "property": "effective masses", "method": {"name": "r²SCAN without spin–orbit coupling or phonons, as the bare bands' conductivity masses, averaged over each edge's carriers at 300 K", "program": "The DFT code and BoltzTraP2 26.3.1", "known_error": "We have no test on bands as narrow as its holes', whose masses depend strongly on the functional, and whose real carriers often hop as small polarons, while in our tests the electrons' masses of 12 semiconductors were 8% off HSE06's."}, "notes": ["A carrier's mass is the harmonic mean over directions.", "The distance to the next band is the least at one k-point, among the states within 0.1 eV of the edge.", "Coordinates of k are in the reciprocal axes of the conventional cell.", "The remaining notes are on the crystal's structure and ground state.", "The gap in r²SCAN is typically 20 to 30% too narrow, by our tests."], "structure": {"cell": {"a": 12.471, "b": 8.16, "c": 4.738}, "sites": [["K", "4c", 0.0395, 0.25, 0.465], ["H", "4a", 0, 0, 0], ["Si", "8d", 0.1867, 0.5621, 0.9779], ["O", "4c", 0.3146, 0.25, 0.5967], ["O", "8d", 0.0753, 0.5077, 0.8419], ["O", "8d", 0.2152, 0.0522, 0.2505]], "relaxed_in": "r²SCAN", "starting_structure": "a calculated one from the Materials Project"}, "values": {"electron_mass_mₑ": 0.51, "electron_density_of_states_mass_mₑ": 0.51, "effective_density_of_conduction_states_at_300_K_per_cm3": 9.1e+18, "conduction_bottom_at": "Γ", "distance_to_the_next_conduction_band_eV": 0.87, "hole_mass_mₑ": 17, "hole_masses_by_direction_mₑ": {"along a": 11, "along b": 19, "along c": 27}, "hole_density_of_states_mass_mₑ": 23, "effective_density_of_valence_states_at_300_K_per_cm3": 2.7e+21, "valence_top_at": "near k = (0, 0.1, 0.18)", "distance_to_the_next_valence_band_eV": 0.0}, "ground_state": {"method": "r²SCAN", "program": "dft", "energy_above_hull_meV_per_atom": 0, "magnetic_order": "none"}, "notes_on_the_results": {"notes": ["The valence band comes within 0.02 eV of its top at Γ too."]}, "run_times": {"this_property": ["r²SCAN single point with band energies, 6 runs (36 atoms, 24 k-points): from 11 s (bands at 21 k-points) to 38 s (bands at 320 k-points) on 16 vCPUs (AMD EPYC), summing to 2.6 min.", "r²SCAN single point with band energies (36 atoms, 24 k-points, bands at 1 k-point): 16 s on 4 vCPUs (AMD EPYC).", "BoltzTraP2, band interpolation and Boltzmann transport (36 atoms, 12 bands, 383 irreducible k-points): 12 s on 4 vCPUs (AMD EPYC).", "Together these used 43 vCPU-minutes."]}}